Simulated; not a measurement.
{"formula": "Ba12RhAu6", "space_group": "R-3", "property": "Mössbauer parameters", "of": {"nucleus": "197Au"}, "method": {"name": "r²SCAN", "program": "dft", "known_error": "Those of linear gold(I) were 11 to 38% too small, and those of square-planar gold(III) up to 1.9 mm/s off, most of all where the measured one is near zero."}, "notes": ["Spin–orbit coupling is left out, which can move the gradients at and beside Au. In our tests it moved some heavy elements' by next to nothing, and Bi's in Bi₂Se₃ by over half.", "Where the asymmetry is near 1, the signs and Vzz's axis say little.", "The line was fitted to shifts from −1.47 to +2.45 mm/s, so one outside that range may be further off."], "values": {"sites": {"Au": {"isomer_shift_mm_per_s": null, "quadrupole_splitting_mm_per_s": 1.63, "Vzz_1e21_V_per_m2": 13.7, "asymmetry": 0.89, "Vzz_axis": "towards a neighbouring Ba"}}}, "structure": {"cell": {"a": 14.378, "c": 13.653}, "sites": [["Ba", "18f", 0.0264, 0.2171, 0.3955], ["Ba", "18f", 0.0412, 0.1957, 0.8832], ["Rh", "3a", 0, 0, 0], ["Au", "18f", 0.0454, 0.2663, 0.6454]], "relaxed_in": "r²SCAN", "starting_structure": "a calculated one from the Alexandria database"}, "ground_state": {"method": "r²SCAN", "program": "dft", "energy_above_hull_meV_per_atom": 9, "magnetic_order": "none"}, "notes_on_the_results": {"notes": ["The parameters are for atoms at rest. Velocities are for the γ ray of 77.3 keV. The splitting has the sign of eQVzz, for the ground level's tabulated quadrupole moment Q of +547 mb (Stone, IAEA, INDC(NDS)-0833, 2021).", "At Au the isomer shift comes out as +7.91 mm/s.", "By Löwdin's projections in the DFT code, Au's d orbitals hold 9.71 electrons, and dxy + dx²−y² − (dxz + dyz)/2 − dz² is +0.02, with z along the axis of Vzz. These counts move charge from anions to cations, so they compare only between sites with like neighbours, and to about 0.03 electron. A positive imbalance makes Vzz more positive, but uneven p orbitals, which aren't counted, often outweigh it.", "The isomer shift is against a source in Pt, from the density at the nucleus by a straight line that is fitted to the measured shifts of 12 sites. It misses those by nearly a fifth of their range, so the shift isn't given as a value."]}, "run_times": {"this_property": ["r²SCAN single point with electric field gradients (19 atoms, 275 k-points): 44 s on 16 vCPUs (Intel Xeon).", "r²SCAN single point with electric field gradients on a coarser k-mesh as a check (19 atoms, 128 k-points): 72 s on 4 vCPUs (Intel Xeon).", "r²SCAN single point (19 atoms, 128 k-points): 82 s on 16 vCPUs (Intel Xeon).", "Together these used 38 vCPU-minutes."]}}